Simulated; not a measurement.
{"formula": "Ba2RhSbN", "space_group": "P4/mmm", "property": "Bader charges", "method": {"name": "r²SCAN+rVV10, with Bader's analysis of the density", "program": "our DFT code", "known_error": "In our tests on over 100 crystals, our DFT code's and VASP's mean charges of an element differed by 0.01 e in the median, and by about 0.3 e at most, in perchlorates, where our DFT code's match a calculation with all the electrons."}, "notes": ["A Bader charge is not an oxidation state: in a salt it's usually smaller, and in an alloy it also counts how the atoms share the space.", "Our own script averages the atoms' charges, and gives any maximum of the density on a bond between two like atoms of a non-metal or metalloid to those atoms.", "Electrons between the atoms, as in an electride, count as an atom's unless the density has a maximum there.", "The values leave out spin–orbit coupling."], "values": {"mean_charges_e": {"Ba": 1.3, "Rh": -0.09, "Sb": -1.28, "N": -1.22}, "mean_basin_volumes_Å3": {"Ba": 26.6, "Rh": 25.8, "Sb": 42.3, "N": 14.1}}, "structure": {"cell": {"a": 6.029, "c": 3.723}, "sites": [["Ba", "2e", 0, 0.5, 0.5], ["Rh", "1a", 0, 0, 0], ["Sb", "1c", 0.5, 0.5, 0], ["N", "1b", 0, 0, 0.5]], "relaxed_in": "r²SCAN+rVV10", "starting_structure": "a calculated one from the Alexandria database"}, "ground_state": {"method": "r²SCAN+rVV10", "program": "our DFT code", "energy_above_hull_meV_per_atom": 99, "magnetic_order": "none"}, "run_times": {"this_property": ["Our DFT code, r²SCAN+rVV10 single point with Bader charges (5 atoms, 648 k-points): 11 s on 4 vCPUs (AMD EPYC)."]}}